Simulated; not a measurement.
{"series": "A free film of a compound in the phase polar orthorhombic (Pca2₁) with (110) faces, 8 layers of cations thick, at its crystal's own lattice, with 1 × (NH3 taken up) on each face of the cell", "what_changes": "the compound", "about": "These values are gathered from the members' own records, and the series may have further members that aren't given here. A pair of members is compared in the methods that have both. The methods disagree on it if two put it in opposite orders, each by more than any stated margin, and it's otherwise too close to tell if one is within that margin. Signs are counted likewise. A percentage is null where the mean size is within the margin. Agreement between methods doesn't show that they're right.", "quantities": [{"quantity": "the mean surface energy of its two faces, against free NH3 at 0 K, in J/m²", "methods_and_checks": ["Single points, in VASP unless another code is named, on r²SCAN+rVV10 structures that the learned potential PET-MAD searched, at 0 K with static nuclei. One-shot HSE06 is HSE06's energy and levels on r²SCAN+rVV10's orbitals, without self-consistency. r²SCAN+rVV10's adsorption energies of water, with no vibrations, against 10 heats measured on oxides' powders: 39% off on average (our mark is 25%), and 10 are too large in size; the changes between them are 59% off (mark 50%), and 26 of 33 go the right way. This missed our marks. r²SCAN+rVV10's adsorption energies of water and ammonia, with no vibrations, against 6 from thermal desorption off single faces of TiO2 and MgO: 24% off on average (our mark is 25%), and 5 are too large in size; the changes between them are 40% off (mark 50%), and 6 of 6 go the right way. This met our marks. r²SCAN+rVV10's surface energies with water, against 7 measured on powders: 62% off on average (our mark is 25%), and 0 are too large in size; the changes between them are 92% off (mark 50%), and 13 of 17 go the right way. This missed our marks. A search with twice the effort, from another seed, found a lower form, by over 0.02 J/m², in 3 of 34 films with an ending or moved ions that keep their phase. The largest gain was 0.09 J/m², or 8% of their mean surface energy. The records give the forms so found, but a film with no such start may have missed as much."], "members": [{"member": "HfO2", "r²SCAN+rVV10": 1.313, "r²SCAN": 1.127, "PBEsol": 1.025, "LDA": 1.088, "one-shot HSE06": 1.018}, {"member": "ZrO2", "r²SCAN+rVV10": 1.224, "r²SCAN": 1.056, "PBEsol": 0.96, "LDA": 1.029, "one-shot HSE06": 0.958}, {"member": "Hf0.5Zr0.5O2", "r²SCAN+rVV10": 1.252, "r²SCAN": 1.075, "PBEsol": 0.98, "LDA": 1.046, "one-shot HSE06": 0.97}], "agreement": {"margin": 0.02, "all methods": {"on_each_member's_sign": {"agree": 3, "disagree": 0}, "on_each_pair's_order": {"agree": 2, "disagree": 0, "too_close_to_tell": 1}}, "r²SCAN against r²SCAN+rVV10": {"on_each_member's_sign": {"agree": 3, "disagree": 0}, "on_each_pair's_order": {"agree": 2, "disagree": 0, "too_close_to_tell": 1}, "mean_difference": -0.177, "mean_absolute_difference_as_percent_of_the_mean_size": 14.0, "mean_absolute_difference_in_changes_between_members_as_percent_of_their_mean_size": 20.2}, "PBEsol against r²SCAN+rVV10": {"on_each_member's_sign": {"agree": 3, "disagree": 0}, "on_each_pair's_order": {"agree": 2, "disagree": 0, "too_close_to_tell": 1}, "mean_difference": -0.275, "mean_absolute_difference_as_percent_of_the_mean_size": 21.7, "mean_absolute_difference_in_changes_between_members_as_percent_of_their_mean_size": 27.0}, "LDA against r²SCAN+rVV10": {"on_each_member's_sign": {"agree": 3, "disagree": 0}, "on_each_pair's_order": {"agree": 2, "disagree": 0, "too_close_to_tell": 1}, "mean_difference": -0.209, "mean_absolute_difference_as_percent_of_the_mean_size": 16.5, "mean_absolute_difference_in_changes_between_members_as_percent_of_their_mean_size": 33.7}, "one-shot HSE06 against r²SCAN+rVV10": {"on_each_member's_sign": {"agree": 3, "disagree": 0}, "on_each_pair's_order": {"agree": 2, "disagree": 0, "too_close_to_tell": 1}, "mean_difference": -0.281, "mean_absolute_difference_as_percent_of_the_mean_size": 22.2, "mean_absolute_difference_in_changes_between_members_as_percent_of_their_mean_size": 32.6}}}, {"quantity": "the film's energy over the compound's usual crystal, against free NH3 at 0 K, in meV per cation", "methods_and_checks": ["Single points, in VASP unless another code is named, on r²SCAN+rVV10 structures that the learned potential PET-MAD searched, at 0 K with static nuclei. One-shot HSE06 is HSE06's energy and levels on r²SCAN+rVV10's orbitals, without self-consistency. r²SCAN+rVV10's adsorption energies of water, with no vibrations, against 10 heats measured on oxides' powders: 39% off on average (our mark is 25%), and 10 are too large in size; the changes between them are 59% off (mark 50%), and 26 of 33 go the right way. This missed our marks. r²SCAN+rVV10's adsorption energies of water and ammonia, with no vibrations, against 6 from thermal desorption off single faces of TiO2 and MgO: 24% off on average (our mark is 25%), and 5 are too large in size; the changes between them are 40% off (mark 50%), and 6 of 6 go the right way. This met our marks. r²SCAN+rVV10's surface energies with water, against 7 measured on powders: 62% off on average (our mark is 25%), and 0 are too large in size; the changes between them are 92% off (mark 50%), and 13 of 17 go the right way. This missed our marks. A search with twice the effort, from another seed, found a lower form, by over 0.02 J/m², in 3 of 34 films with an ending or moved ions that keep their phase. The largest gain was 0.09 J/m², or 8% of their mean surface energy. The records give the forms so found, but a film with no such start may have missed as much."], "members": [{"member": "HfO2", "r²SCAN+rVV10": 418.6, "r²SCAN": 382.4, "PBEsol": 351.8, "LDA": 358.3, "one-shot HSE06": 361.8}, {"member": "ZrO2", "r²SCAN+rVV10": 389.8, "r²SCAN": 356.0, "PBEsol": 330.8, "LDA": 338.5, "one-shot HSE06": 340.2}, {"member": "Hf0.5Zr0.5O2", "r²SCAN+rVV10": 399.0, "r²SCAN": 364.0, "PBEsol": 337.3, "LDA": 344.3, "one-shot HSE06": 345.4}], "agreement": {"margin": 3.0, "all methods": {"on_each_member's_sign": {"agree": 3, "disagree": 0}, "on_each_pair's_order": {"agree": 3, "disagree": 0}}, "r²SCAN against r²SCAN+rVV10": {"on_each_member's_sign": {"agree": 3, "disagree": 0}, "on_each_pair's_order": {"agree": 3, "disagree": 0}, "mean_difference": -35.0, "mean_absolute_difference_as_percent_of_the_mean_size": 8.7, "mean_absolute_difference_in_changes_between_members_as_percent_of_their_mean_size": 8.3}, "PBEsol against r²SCAN+rVV10": {"on_each_member's_sign": {"agree": 3, "disagree": 0}, "on_each_pair's_order": {"agree": 3, "disagree": 0}, "mean_difference": -62.5, "mean_absolute_difference_as_percent_of_the_mean_size": 15.5, "mean_absolute_difference_in_changes_between_members_as_percent_of_their_mean_size": 27.1}, "LDA against r²SCAN+rVV10": {"on_each_member's_sign": {"agree": 3, "disagree": 0}, "on_each_pair's_order": {"agree": 3, "disagree": 0}, "mean_difference": -55.4, "mean_absolute_difference_as_percent_of_the_mean_size": 13.8, "mean_absolute_difference_in_changes_between_members_as_percent_of_their_mean_size": 31.2}, "one-shot HSE06 against r²SCAN+rVV10": {"on_each_member's_sign": {"agree": 3, "disagree": 0}, "on_each_pair's_order": {"agree": 3, "disagree": 0}, "mean_difference": -53.3, "mean_absolute_difference_as_percent_of_the_mean_size": 13.3, "mean_absolute_difference_in_changes_between_members_as_percent_of_their_mean_size": 25.0}}}, {"quantity": "the film's gap, in eV", "methods_and_checks": ["Single points, in VASP unless another code is named, on r²SCAN+rVV10 structures that the learned potential PET-MAD searched, at 0 K with static nuclei. One-shot HSE06 is HSE06's energy and levels on r²SCAN+rVV10's orbitals, without self-consistency. The crystals' ionisation energies in HSE06, one-shot or self-consistent, against 9 from photoemission on oxides and GaN: 7% off on average (our mark is 10%), and 3 are too large in size; the changes between them are 71% off (mark 50%), and 24 of 27 go the right way. This missed our marks. A search with twice the effort, from another seed, found a lower form, by over 0.02 J/m², in 3 of 34 films with an ending or moved ions that keep their phase. The largest gain was 0.09 J/m², or 8% of their mean surface energy. The records give the forms so found, but a film with no such start may have missed as much. With hydrogen on the faces, the levels depend on which of several nearly tied arrangements is lowest. In 33 of our first 94 watered films with several forms, those within 0.1 eV of each other differed by over 0.5 eV in the vacuum's step, and by up to 1.9 eV, or 30% of an ionisation energy. One-shot gaps are wider than self-consistent ones by 10% in TiO2, 32% in CeO2, and within 5% of them in our other compounds that had both."], "members": [{"member": "HfO2", "r²SCAN+rVV10": 4.28, "one-shot HSE06": 5.33}, {"member": "ZrO2", "r²SCAN+rVV10": 4.21, "one-shot HSE06": 5.36}, {"member": "Hf0.5Zr0.5O2", "r²SCAN+rVV10": 4.38, "one-shot HSE06": 5.53}], "agreement": {"margin": 0.05, "one-shot HSE06 against r²SCAN+rVV10": {"on_each_member's_sign": {"agree": 3, "disagree": 0}, "on_each_pair's_order": {"agree": 2, "disagree": 0, "too_close_to_tell": 1}, "mean_difference": 1.12, "mean_absolute_difference_as_percent_of_the_mean_size": 26.0, "mean_absolute_difference_in_changes_between_members_as_percent_of_their_mean_size": 58.8}}}, {"quantity": "the crystal's ionisation energy through the film's faces, as their mean, in eV", "methods_and_checks": ["Single points, in VASP unless another code is named, on r²SCAN+rVV10 structures that the learned potential PET-MAD searched, at 0 K with static nuclei. One-shot HSE06 is HSE06's energy and levels on r²SCAN+rVV10's orbitals, without self-consistency. The crystals' ionisation energies in HSE06, one-shot or self-consistent, against 9 from photoemission on oxides and GaN: 7% off on average (our mark is 10%), and 3 are too large in size; the changes between them are 71% off (mark 50%), and 24 of 27 go the right way. This missed our marks. A search with twice the effort, from another seed, found a lower form, by over 0.02 J/m², in 3 of 34 films with an ending or moved ions that keep their phase. The largest gain was 0.09 J/m², or 8% of their mean surface energy. The records give the forms so found, but a film with no such start may have missed as much. With hydrogen on the faces, the levels depend on which of several nearly tied arrangements is lowest. In 33 of our first 94 watered films with several forms, those within 0.1 eV of each other differed by over 0.5 eV in the vacuum's step, and by up to 1.9 eV, or 30% of an ionisation energy. One-shot gaps are wider than self-consistent ones by 10% in TiO2, 32% in CeO2, and within 5% of them in our other compounds that had both."], "members": [{"member": "HfO2", "r²SCAN+rVV10": 6.33, "one-shot HSE06": 7.08}, {"member": "ZrO2", "r²SCAN+rVV10": 6.12, "one-shot HSE06": 6.86}, {"member": "Hf0.5Zr0.5O2", "r²SCAN+rVV10": 6.2, "one-shot HSE06": 6.95}], "agreement": {"margin": 0.05, "one-shot HSE06 against r²SCAN+rVV10": {"on_each_member's_sign": {"agree": 3, "disagree": 0}, "on_each_pair's_order": {"agree": 3, "disagree": 0}, "mean_difference": 0.747, "mean_absolute_difference_as_percent_of_the_mean_size": 12.0, "mean_absolute_difference_in_changes_between_members_as_percent_of_their_mean_size": 4.8}}}, {"quantity": "the energy of the change from the bare film, against free NH3 at 0 K, in eV for each (NH3 taken up)", "methods_and_checks": ["Single points, in VASP unless another code is named, on r²SCAN+rVV10 structures that the learned potential PET-MAD searched, at 0 K with static nuclei. One-shot HSE06 is HSE06's energy and levels on r²SCAN+rVV10's orbitals, without self-consistency. r²SCAN+rVV10's adsorption energies of water, with no vibrations, against 10 heats measured on oxides' powders: 39% off on average (our mark is 25%), and 10 are too large in size; the changes between them are 59% off (mark 50%), and 26 of 33 go the right way. This missed our marks. r²SCAN+rVV10's adsorption energies of water and ammonia, with no vibrations, against 6 from thermal desorption off single faces of TiO2 and MgO: 24% off on average (our mark is 25%), and 5 are too large in size; the changes between them are 40% off (mark 50%), and 6 of 6 go the right way. This met our marks. r²SCAN+rVV10's surface energies with water, against 7 measured on powders: 62% off on average (our mark is 25%), and 0 are too large in size; the changes between them are 92% off (mark 50%), and 13 of 17 go the right way. This missed our marks. A search with twice the effort, from another seed, found a lower form, by over 0.02 J/m², in 3 of 34 films with an ending or moved ions that keep their phase. The largest gain was 0.09 J/m², or 8% of their mean surface energy. The records give the forms so found, but a film with no such start may have missed as much."], "members": [{"member": "HfO2", "r²SCAN+rVV10": -1.731, "r²SCAN": -1.585, "PBEsol": -1.496, "LDA": -1.788, "one-shot HSE06": -1.489}, {"member": "ZrO2", "r²SCAN+rVV10": -1.533, "r²SCAN": -1.388, "PBEsol": -1.313, "LDA": -1.608, "one-shot HSE06": -1.33}, {"member": "Hf0.5Zr0.5O2", "r²SCAN+rVV10": -1.632, "r²SCAN": -1.488, "PBEsol": -1.404, "LDA": -1.696, "one-shot HSE06": -1.429}], "agreement": {"margin": 0.03, "all methods": {"on_each_member's_sign": {"agree": 3, "disagree": 0}, "on_each_pair's_order": {"agree": 3, "disagree": 0}}, "r²SCAN against r²SCAN+rVV10": {"on_each_member's_sign": {"agree": 3, "disagree": 0}, "on_each_pair's_order": {"agree": 3, "disagree": 0}, "mean_difference": 0.145, "mean_absolute_difference_as_percent_of_the_mean_size": 8.9, "mean_absolute_difference_in_changes_between_members_as_percent_of_their_mean_size": 1.0}, "PBEsol against r²SCAN+rVV10": {"on_each_member's_sign": {"agree": 3, "disagree": 0}, "on_each_pair's_order": {"agree": 3, "disagree": 0}, "mean_difference": 0.228, "mean_absolute_difference_as_percent_of_the_mean_size": 14.0, "mean_absolute_difference_in_changes_between_members_as_percent_of_their_mean_size": 7.6}, "LDA against r²SCAN+rVV10": {"on_each_member's_sign": {"agree": 3, "disagree": 0}, "on_each_pair's_order": {"agree": 3, "disagree": 0}, "mean_difference": -0.0653, "mean_absolute_difference_as_percent_of_the_mean_size": 4.0, "mean_absolute_difference_in_changes_between_members_as_percent_of_their_mean_size": 9.1}, "one-shot HSE06 against r²SCAN+rVV10": {"on_each_member's_sign": {"agree": 3, "disagree": 0}, "on_each_pair's_order": {"agree": 3, "disagree": 0}, "mean_difference": 0.216, "mean_absolute_difference_as_percent_of_the_mean_size": 13.2, "mean_absolute_difference_in_changes_between_members_as_percent_of_their_mean_size": 19.7}}}, {"quantity": "the mean surface stress, in N/m", "methods_and_checks": ["Single points, in VASP unless another code is named, on r²SCAN+rVV10 structures that the learned potential PET-MAD searched, at 0 K with static nuclei. One-shot HSE06 is HSE06's energy and levels on r²SCAN+rVV10's orbitals, without self-consistency. It hasn't been checked against measurements. A search with twice the effort, from another seed, found a lower form, by over 0.02 J/m², in 3 of 34 films with an ending or moved ions that keep their phase. The largest gain was 0.09 J/m², or 8% of their mean surface energy. The records give the forms so found, but a film with no such start may have missed as much."], "members": [{"member": "HfO2", "r²SCAN+rVV10": -0.71}, {"member": "ZrO2", "r²SCAN+rVV10": -0.63}, {"member": "Hf0.5Zr0.5O2", "r²SCAN+rVV10": -0.81}]}, {"quantity": "the polar shift in the film's middle, as a percentage of the crystal's", "methods_and_checks": ["Single points, in VASP unless another code is named, on r²SCAN+rVV10 structures that the learned potential PET-MAD searched, at 0 K with static nuclei. One-shot HSE06 is HSE06's energy and levels on r²SCAN+rVV10's orbitals, without self-consistency. It hasn't been checked against measurements. A search with twice the effort, from another seed, found a lower form, by over 0.02 J/m², in 3 of 34 films with an ending or moved ions that keep their phase. The largest gain was 0.09 J/m², or 8% of their mean surface energy. The records give the forms so found, but a film with no such start may have missed as much. With hydrogen on the faces, the levels depend on which of several nearly tied arrangements is lowest. In 33 of our first 94 watered films with several forms, those within 0.1 eV of each other differed by over 0.5 eV in the vacuum's step, and by up to 1.9 eV, or 30% of an ionisation energy."], "members": [{"member": "HfO2", "r²SCAN+rVV10": 96.0}, {"member": "ZrO2", "r²SCAN+rVV10": 96.0}, {"member": "Hf0.5Zr0.5O2", "r²SCAN+rVV10": 96.0}]}]}